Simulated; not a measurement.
{"formula": "Hf2FeCo", "space_group": "P4/mmm", "property": "orbital make-up of the electronic states", "method": {"name": "r²SCAN, with Löwdin's projections of the states", "program": "our DFT code", "known_error": "In our tests on 61 crystals, our DFT code and VASP agreed within 0.05 eV on a centre and 1 point on a share nine times in ten, but another choice of orbitals often changes a share by 10 to 60% of itself, and typically moves a centre by 0.1 eV, or by 0.3 for an early metal's d and 0.7 for a metal's p."}, "notes": ["Our DFT code projects the states on free atoms' orbitals, made orthogonal by Löwdin's method, and our own script averages over energy, so counts and shares are approximate.", "A shell's centre is the mean energy of the middle 80% of its filled states, over all its element's atoms, and its marks are the means around their 10% and 90% points. Its count includes its share of the bonds, so a formally empty shell has one too.", "Energies are from the Fermi level, and states are counted down to −12 eV, or −17 for Hf 5d. A shell may have gaps between its marks, so its centre is a mean and needn't be a level. Weight in a distant band can pull a mark far out, and the centre too.", "Densities of states are of both spins, and are converged to about 5%, except beside narrow peaks and in dips. Those at the Fermi level are averaged over about 0.1 eV, so beside a steep edge they take in its tail.", "The rest of the states lies in shells that aren't named, such as most elements' outer s, or in no orbital, as between the atoms. Most metals' empty p shells aren't projected on, so their neighbours' counts and shares take in part of that weight.", "These states are calculated without spin–orbit coupling, which would split Hf 5d.", "The remaining notes are on the crystal's structure and ground state.", "r²SCAN puts the magnetic metals Cr, Fe and Co too low in energy beside many of their compounds, so one that has been made can seem unstable, most of all where that element is among its competing phases.", "r²SCAN can give a metal moments that are too large, or that the real one lacks, and can choose the wrong order."], "values": {"filled_shells": {"Hf 5d": {"electrons_per_atom": 3.1, "centre_eV": -2.41, "lower_mark_eV": -4.2, "upper_mark_eV": -0.8}, "Fe 3d": {"electrons_per_atom": 6.9, "centre_eV": -1.54, "lower_mark_eV": -3.0, "upper_mark_eV": -0.5}, "Co 3d": {"electrons_per_atom": 7.8, "centre_eV": -2.27, "lower_mark_eV": -3.6, "upper_mark_eV": -1.1}}, "states_at_the_fermi_level_per_eV_per_atom": 0.42, "mean_states_per_eV_per_atom_in_ranges_from_the_fermi_level": {"−1.5 to 0 eV": 1.26, "−0.3 to 0 eV": 0.52, "0 to 0.3 eV": 0.41, "0 to 1.5 eV": 0.65}, "shares_at_the_fermi_level_percent": {"Hf 5d": 39, "Fe 3d": 26, "Co 3d": 11, "the rest": 24}, "states_at_the_fermi_level_per_eV_per_atom_of_its_element": {"Hf 5d": 0.33, "Fe 3d": 0.43, "Co 3d": 0.19}}, "structure": {"cell": {"a": 3.152, "c": 6.315}, "sites": [["Hf", "2g", 0, 0, 0.2465], ["Fe", "1c", 0.5, 0.5, 0], ["Co", "1d", 0.5, 0.5, 0.5]], "relaxed_in": "r²SCAN", "starting_structure": "a calculated one from the Alexandria database"}, "ground_state": {"method": "r²SCAN", "program": "our DFT code", "energy_above_hull_meV_per_atom": 29, "magnetic_order": "ferromagnetic"}, "notes_on_the_results": {"notes": ["Within 1.5 eV of the Fermi level the density of states, per eV and atom and averaged over about 0.1 eV, is highest (2.36) at −1.35 eV. It stays above half of that from −2.68 to −0.68 eV, which reaches beyond those 1.5 eV. Within 1.5 eV of the Fermi level it is lowest (0.40) at +0.15 eV.", "The remaining notes are on the crystal's structure and ground state.", "Another structure of this formula, one built by analogy with a form of Hf₂FeRh, in space group Fm-3m, lies 5 meV per atom below the crystal."]}, "run_times": {"this_property": ["Our DFT code, r²SCAN single point with density of states (4 atoms, 726 k-points, 4,851-point k-mesh for the density of states, spin-polarised): 59 s on 4 vCPUs (AMD EPYC)."]}}